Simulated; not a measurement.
{"formula": "Sc6NiPt5", "space_group": "Cmmm", "property": "relaxed structure and formation energy", "method": {"name": "r²SCAN", "program": "our DFT code", "known_error": "On alloys and other crystals with few anions or none in our tests, it missed measured formation enthalpies by 0.05 eV per atom and volumes by 1.5% on average. Its competing phases and elements may have used any of our builds. Put on one zero, their energies agreed within 0.13 meV per atom in nine of ten, but about one magnetic run in fifty ended in another state."}, "notes": ["A learned potential took the relaxation's first steps, and DFT finished it. No distortion of lower symmetry was looked for, except any that an order of spins or orbitals brings, so the crystal may be unstable against one.", "The values with spin–orbit coupling rest on a further run, with no atom moved. All the others leave it out. In our tests on six compounds, our DFT code and VASP differed by 0.01 eV per atom on average in the coupling's effect on the formation energy.", "The hull is built from a list of measured and predicted phases of these elements, in the same method. Most of those were relaxed by a learned potential and then loosely by DFT, which in a few left the potential's cell as it was.", "In our tests the cohesive energies of 22 transition metals missed by 0.4 eV per atom on average, and a compound carries its elements' errors in proportion.", "The states at the Fermi level are averaged over about 0.1 eV.", "A label such as Sc1 counts that element's sites, in the structure's order.", "The formation energy is relative to hcp Sc (ferromagnetic in r²SCAN, unlike the real metal; the moments lower that metal by about 40 meV per Sc atom), ferromagnetic fcc Ni and fcc Pt.", "Our list of phases has no other structure of this formula, so none was compared."], "structure": {"cell": {"a": 4.613, "b": 13.868, "c": 6.531}, "sites": [["Sc", "4k", 0, 0, 0.2478], ["Sc", "8n", 0, 0.3353, 0.2479], ["Ni", "2b", 0.5, 0, 0], ["Pt", "2c", 0.5, 0, 0.5], ["Pt", "4i", 0, 0.1615, 0], ["Pt", "4j", 0, 0.1712, 0.5]], "relaxed_in": "r²SCAN", "before_relaxation": {"source": "a calculated one from the Alexandria database", "space_group": "Cmmm", "cell": {"a": 4.681, "b": 14.036, "c": 6.475}, "sites": [["Sc", "4k", 0, 0, 0.2473], ["Sc", "8n", 0, 0.3355, 0.2479], ["Ni", "2b", 0.5, 0, 0], ["Pt", "2c", 0.5, 0, 0.5], ["Pt", "4i", 0, 0.1635, 0], ["Pt", "4j", 0, 0.1701, 0.5]]}}, "values": {"formation_energy_eV_per_atom": -1.173, "energy_above_hull_meV_per_atom": 9, "cohesive_energy_eV_per_atom": 5.94, "band_gap_eV": 0.0, "states_at_fermi_level_per_eV_per_atom": 0.56, "unenhanced_sommerfeld_coefficient_mJ_per_K2_per_mol_of_atoms": 1.32, "density_g_per_cm3": 10.37, "volume_Å3_per_atom": 17.41, "magnetic_order": "none", "formation_energy_with_spin_orbit_eV_per_atom": -1.152, "band_gap_with_spin_orbit_eV": 0.0, "states_at_fermi_level_with_spin_orbit_per_eV_per_atom": 0.55, "dimensions_of_bonding": 3, "is_polar": false, "nearest_neighbours_Å": {"Sc–Pt": 2.76, "Sc–Ni": 2.8}, "neighbours": {"Sc1": "6 Pt (2 at 2.76, 2 at 2.83 and 2 at 2.89 Å), 2 Ni at 2.82 Å and 6 Sc (1 at 3.24, 4 at 3.25 and 1 at 3.29 Å)", "Sc2": "1 Ni at 2.80 Å, 7 Pt at 2.81 to 2.90 Å and 6 Sc at 3.24 to 3.30 Å", "Ni": "8 Sc (4 at 2.80 and 4 at 2.82 Å) and 6 Pt (4 at 3.22 and 2 at 3.27 Å)", "Pt1": "8 Sc (4 at 2.82 and 4 at 2.83 Å), 2 Ni at 3.27 Å and 4 Pt at 3.31 Å", "Pt2": "8 Sc (2 at 2.76, 4 at 2.82 and 2 at 2.90 Å), 2 Ni at 3.22 Å and 2 Pt at 3.27 Å", "Pt3": "8 Sc (2 at 2.81, 4 at 2.84 and 2 at 2.89 Å) and 6 Pt (2 at 3.18, 2 at 3.27 and 2 at 3.31 Å)"}, "lowest_mixture_of_other_formulas": [{"formula": "ScPt", "space_group": "Cmcm", "share_of_atoms": 0.667, "formation_energy_eV_per_atom": -1.32, "structure_is_from": "OQMD"}, {"formula": "Sc3Pt2", "space_group": "P-3m1", "share_of_atoms": 0.208, "formation_energy_eV_per_atom": -1.157, "structure_is_from": "OQMD"}, {"formula": "ScNi2", "space_group": "Fd-3m", "share_of_atoms": 0.125, "formation_energy_eV_per_atom": -0.488, "structure_is_from": "the Materials Project"}], "energy_above_that_mixture_meV_per_atom": 9}, "notes_on_the_results": {"notes": ["The ScPt in the mixture lies 15 meV per atom below a measured form, which is in space group Pm-3m (COD 1523662).", "The relaxed crystal is itself among the listed phases, one from Alexandria.", "No lower state came from starting with parallel or opposed spins."]}, "run_times": {"relaxation_and_ground_state": ["The learned potential PET-OMat, first guess at the structure, which DFT may not use (12 atoms): 8 s on 4 vCPUs (AMD EPYC).", "Our DFT code, r²SCAN single point, 6 runs (12 atoms): from 14 s (160 k-points, light settings) to 27 s (160 k-points, spin-polarised, light settings) on 4 vCPUs (AMD EPYC), summing to 2.0 min.", "Our DFT code, r²SCAN single point, 5 runs: from 13 s (12 atoms, 432 k-points) to 43 s (24 atoms, 96 k-points, spin-polarised, light settings) on 16 vCPUs (AMD EPYC), summing to 2.4 min.", "Our DFT code, r²SCAN relaxation, 2 runs (12 atoms, 5 steps): 14 s (200 k-points) and 16 s (432 k-points) on 16 vCPUs (AMD EPYC).", "Our DFT code, r²SCAN single point with band energies (12 atoms, 192 k-points, bands at 188 k-points): 15 s on 16 vCPUs (AMD EPYC).", "Our DFT code, r²SCAN single point with density of states (12 atoms, 135 k-points, 1,080-point k-mesh for the density of states): 13 s on 16 vCPUs (AMD EPYC).", "Our DFT code, r²SCAN+SOC single point with density of states (12 atoms, 135 k-points, 1,080-point k-mesh for the density of states): 55 s on 16 vCPUs (AMD EPYC).", "Together these used 76 vCPU-minutes."]}}